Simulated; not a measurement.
{"formula": "BaCuNpSe4", "space_group": "P2_1/m", "property": "Mössbauer parameters", "of": {"nucleus": "237Np"}, "method": {"name": "r²SCAN+rVV10", "program": "dft", "known_error": "In our tests its isomer shifts missed 6 measured ones by 6 mm/s on average, of a range of 92."}, "notes": ["The parameters are for atoms at rest. They are calculated with harder PAW data than usual. Velocities are for the γ ray of 59.54 keV. The coupling is eQVzz, for the ground level's tabulated quadrupole moment Q of +3886 mb (Stone, IAEA, INDC(NDS)-0833, 2021).", "The isomer shift is against NpAl₂, from the density at the nucleus by a straight line that is fitted to the measured shifts of 6 sites. So few sites, of which only one is in a metal, make the known error itself unsure. The one of Np(VI) was missed by 16 mm/s when it was left out of the fit. We haven't compared this nucleus's calculated couplings with measured ones.", "Spin–orbit coupling is left out, which can move the gradients at and beside Np. In our tests it moved some heavy elements' by next to nothing, and Bi's in Bi₂Se₃ by over half.", "The gradients are those of the magnetic state, whose order, uneven filling of the orbitals or slight distortion can give a site a gradient or an asymmetry that the structure's symmetry forbids.", "The remaining notes are on the crystal's structure and ground state.", "A partly filled 5f shell has several states in r²SCAN, and a calculation can end in one that is up to 0.1 eV per atom above the lowest, with another gap and another ranking of the magnetic orders.", "The ground state's moments on neptunium are the spins alone, without the orbital moments that spin–orbit coupling brings. The real moments on neptunium, and their order, may be quite different, or they may vanish.", "r²SCAN puts the filled 5f levels of neptunium too high and the empty ones too low, which can close a gap.", "r²SCAN+rVV10 can give a metal moments that are too large, or that the real one lacks, and can choose the wrong order."], "caution": "The crystal's structure or ground state is in some doubt; see the notes after the results.", "structure": {"cell": {"a": 7.095, "b": 5.824, "c": 8.986, "beta": 107.66}, "sites": [["Ba", "2e", 0.2435, 0.25, 0.437], ["Cu", "2e", 0.7543, 0.25, 0.8168], ["Np", "2e", 0.231, 0.25, 0.9387], ["Se", "2e", 0.9216, 0.25, 0.0892], ["Se", "2e", 0.9411, 0.25, 0.6393], ["Se", "4f", 0.4828, 0.511, 0.7789]], "relaxed_in": "r²SCAN+rVV10", "starting_structure": "a calculated one from the Alexandria database"}, "values": {"sites": {"Np": {"isomer_shift_mm_per_s": 12, "quadrupole_coupling_mm_per_s": null}}}, "ground_state": {"method": "r²SCAN+rVV10", "program": "dft", "energy_above_hull_meV_per_atom": 32, "magnetic_order": "antiferromagnetic", "kind_of_order_is_decided_in_this_method": false}, "notes_on_the_results": {"notes": ["At Np the calculation gives a quadrupole coupling eQVzz of +37.29 mm/s, from Vzz = +19.1 along b and η = 0.10, with Vzz in 10²¹ V/m².", "No quadrupole coupling is given as a value, since the f shell may be partly filled, and this calculation can't be relied on for which of its orbitals are filled.", "No hyperfine field is given, since at Np it usually comes mostly from the 5f electrons' orbital moment, which needs spin–orbit coupling.", "The remaining notes are on the crystal's structure and ground state.", "The magnetic order is undecided, since the lowest states are too close to rank with confidence."]}, "run_times": {"this_property": ["r²SCAN+rVV10 single point with electric field gradients, 2 runs (28 atoms, spin-polarised, 800 eV cutoff): 9.2 min (80 k-points) and 9.8 min (144 k-points) on 32 vCPUs (Intel Xeon)."]}}